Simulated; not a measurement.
{"formula": "C14H13CuN5O2", "space_group": "P-1", "property": "refractive index and optical absorption", "method": {"name": "r²SCAN+rVV10 by independent particles, moved to HSE06's gap, without excitons, local fields, phonons or spin–orbit coupling", "program": "dft", "known_error": "We have no test on magnets, and in our tests on 54 other crystals with direct gaps over 1.2 eV, it missed the refractive index measured below the gap by 3% on average."}, "notes": ["In a magnet one shift for all transitions is crude, and those within an ion's own shell, which colour many such crystals, are missing. Local fields, which are strong in a molecule or a molecular ion, would lower the index most along its bonds, and can halve the birefringence, though they hardly changed a carbonate's.", "The onsets share the error of HSE06's gap. In our tests on nine magnetic oxides of copper, HSE06's gap was always wider than the measured one, by 1.4 eV on average.", "Coordinates of k are in the reciprocal axes of the conventional cell.", "The remaining notes are on the crystal's structure and ground state.", "r²SCAN makes azides too stable beside N₂. So an azide can seem stable though the real one would release energy by giving off N₂.", "r²SCAN binds monovalent Cu in oxides too weakly against divalent Cu and the metal, by about 0.1 eV for each Cu atom in our test against measurement. So it makes Cu₂O unstable against CuO and Cu, though the real one is stable.", "Without a U, the gap in r²SCAN+rVV10 of a compound with moments on an open d shell can be several times too narrow.", "r²SCAN+rVV10 can choose the wrong magnetic order, or give one to a crystal that really has none."], "values": {"refractive_index_at_long_wavelengths": 1.86, "electronic_permittivity": 3.45, "refractive_index_at_589_nm": 1.93, "refractive_index_at_589_nm_by_polarisation": {"nearly perpendicular to the bc plane": 1.64, "at 4° from c": 2.03, "at 3° from b": 2.08}, "birefringence_at_long_wavelengths": 0.39, "birefringence_at_589_nm": 0.447, "abbe_number": 15, "onset_of_direct_absorption_at_1_per_μm_eV": 2.92, "onset_above_band_gap_eV": 0.16, "onset_of_direct_absorption_at_10_per_μm_eV": 3.77, "direct_absorption_at_589_nm_per_μm": 0, "efficiency_of_an_ideal_solar_cell_0.5_μm_thick_by_direct_absorption_percent": 2.4}, "structure": {"cell": {"a": 6.484, "b": 10.05, "c": 10.422, "alpha": 88.07, "beta": 82.42, "gamma": 75.69}, "sites": [["Cu", "2i", 0.2097, 0.0113, 0.1434], ["C", "2i", 0.1053, 0.5159, 0.8164], ["C", "2i", 0.2015, 0.271, 0.8183], ["C", "2i", 0.2098, 0.8527, 0.3929], ["C", "2i", 0.2251, 0.1482, 0.8952], ["C", "2i", 0.236, 0.7343, 0.4672], ["C", "2i", 0.2371, 0.2647, 0.6848], ["C", "2i", 0.2812, 0.0215, 0.8259], ["C", "2i", 0.2929, 0.6082, 0.4047], ["C", "2i", 0.2956, 0.7276, 0.2028], ["C", "2i", 0.295, 0.1384, 0.6196], ["C", "2i", 0.3059, 0.8919, 0.8894], ["C", "2i", 0.3153, 0.0189, 0.689], ["C", "2i", 0.3234, 0.6049, 0.2707], ["C", "2i", 0.3255, 0.7308, 0.0583], ["O", "2i", 0.1412, 0.3898, 0.8875], ["O", "2i", 0.1927, 0.1594, 0.0204], ["N", "2i", 0.1194, 0.1432, 0.285], ["N", "2i", 0.2243, 0.2218, 0.301], ["N", "2i", 0.2391, 0.8494, 0.2632], ["N", "2i", 0.2859, 0.8719, 0.0128], ["N", "2i", 0.3218, 0.299, 0.3229], ["H", "2i", -0.0036, 0.5165, 0.7449], ["H", "2i", 0.0306, 0.5965, 0.887], ["H", "2i", 0.164, 0.9543, 0.4354], ["H", "2i", 0.2079, 0.7428, 0.5716], ["H", "2i", 0.2205, 0.3582, 0.6284], ["H", "2i", 0.2146, 0.6785, 0.0223], ["H", "2i", 0.257, 0.5326, 0.7675], ["H", "2i", 0.3127, 0.5124, 0.4582], ["H", "2i", 0.3232, 0.1374, 0.515], ["H", "2i", 0.3484, 0.8023, 0.8256], ["H", "2i", 0.3589, 0.9199, 0.6413], ["H", "2i", 0.3648, 0.5081, 0.2195], ["H", "2i", 0.4901, 0.6751, 0.0223]], "relaxed_in": "r²SCAN+rVV10", "starting_structure": "a measured one from the Crystallography Open Database"}, "ground_state": {"method": "r²SCAN+rVV10", "program": "dft", "energy_above_hull_meV_per_atom": 284, "magnetic_order": "antiferromagnetic"}, "notes_on_the_results": {"notes": ["Every transition is moved up by 1.36 eV, which makes the least direct gap 2.78 eV, as in HSE06. That is also its band gap, to within 0.02 eV.", "The transition across r²SCAN+rVV10's least direct gap, at the zone-boundary point k = (0, 0.5, 0.5), is forbidden or nearly so: its Kane energy 2|p|²/m is under 0.01 eV. The first transition at that point whose mean Kane energy is 1 eV or more lies 3.01 eV higher.", "Some polarisation reaches 1 per μm at 2.91 eV, and each has done so by 3.59 eV. But they don't all reach it at once until 3.79 eV.", "Up to 10 eV, the mean ε₂, smoothed by 0.1 eV, has 5 peaks, of which the lowest in energy and the most prominent are 2.7 at 3.9 eV, 4.1 at 4.9 eV, 3.7 at 6.2 eV and 4.2 at 6.8 eV.", "Sunlight (AM1.5G) offers 3.4 mA/cm² above the band gap of 2.76 eV, of which a film 500 nm thick on a mirror, with no reflection at its front, absorbs 1.1. With only the radiative loss of a perfect absorber with that gap, a film's efficiency would be 2.4%.", "The remaining notes are on the crystal's structure and ground state.", "Its volume ends 7% smaller than in the measured structure from which it began. The calculation leaves out thermal and zero-point expansion."]}, "run_times": {"this_property": ["HSE06 single point with band energies (70 atoms, 12 k-points, bands at 4 k-points, spin-polarised): 2.0 min on 32 vCPUs (Intel Xeon).", "r²SCAN+rVV10 single point with independent-particle optics (70 atoms, 60 k-points, 30-point k-mesh for the optics, 288 bands, k·p interpolation between the k-points, spin-polarised): 2.8 min on 16 vCPUs (AMD EPYC).", "r²SCAN+rVV10 single point with independent-particle optics (70 atoms, 60 k-points, 1 k-point for the optics, 83 empty bands, spin-polarised): 3.8 min on 16 vCPUs (AMD EPYC).", "Together these used 2.8 vCPU-hours."]}}